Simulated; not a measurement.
{"formula": "CsKIn2Cl4", "space_group": "P2/m", "property": "orbital make-up of the electronic states", "method": {"name": "r²SCAN+rVV10, with Löwdin's projections of the states", "program": "our DFT code", "known_error": "In our tests on 61 crystals, our DFT code and VASP agreed within 0.05 eV on a centre and 1 point on a share nine times in ten, but another choice of orbitals often changes a share by 10 to 60% of itself, and typically moves a centre by 0.1 eV, or by 0.3 for an early metal's d and 0.7 for a metal's p."}, "notes": ["Our DFT code projects the states on free atoms' orbitals, made orthogonal by Löwdin's method, and our own script averages over energy, so counts and shares are approximate.", "A shell's centre is the mean energy of the middle 80% of its filled states, over all its element's atoms, and its marks are the means around their 10% and 90% points. Its count includes its share of the bonds, so a formally empty shell has one too.", "Energies are from the valence-band top, and states are counted down to −17 eV. A shell may have gaps between its marks, so its centre is a mean and needn't be a level. Weight in a distant band can pull a mark far out, and the centre too.", "The shares of the highest filled and the lowest empty state are means over any states that are degenerate with them. Those within 0.3 eV can differ, since a flatter band nearby can outweigh that state.", "The rest of the states lies in shells that aren't named, such as most elements' outer s, or in no orbital, as between the atoms. Most metals' empty p shells aren't projected on, so their neighbours' counts and shares take in part of that weight.", "The empty d shell of Cs isn't projected on, so the other atoms' shares take in part of that weight.", "These states are calculated without spin–orbit coupling, which would split Cs 5p and In 5p.", "The remaining notes are on the crystal's structure and ground state.", "The gap of a halide in r²SCAN+rVV10 is typically 25 to 35% too narrow, by our tests."], "structure": {"cell": {"a": 7.868, "b": 4.582, "c": 7.999, "beta": 109.57}, "sites": [["Cs", "1a", 0, 0, 0], ["K", "1f", 0, 0.5, 0.5], ["In", "1e", 0.5, 0.5, 0], ["In", "1g", 0.5, 0, 0.5], ["Cl", "2m", 0.2525, 0, 0.7378], ["Cl", "2n", 0.2626, 0.5, 0.2692]], "relaxed_in": "r²SCAN+rVV10", "starting_structure": "a calculated one from the Alexandria database"}, "values": {"filled_shells": {"Cs 5p": {"electrons_per_atom": 6.0, "centre_eV": -7.7, "lower_mark_eV": -7.8, "upper_mark_eV": -7.1}, "K 3p": {"electrons_per_atom": 6.0, "centre_eV": -13.18, "lower_mark_eV": -13.2, "upper_mark_eV": -13.1}, "In 5s": {"electrons_per_atom": 1.9, "centre_eV": -2.45, "lower_mark_eV": -4.3, "upper_mark_eV": -0.2}, "In 5p": {"electrons_per_atom": 0.7, "centre_eV": null, "lower_mark_eV": null, "upper_mark_eV": -2.6}, "Cl 3p": {"electrons_per_atom": 5.6, "centre_eV": -2.66, "lower_mark_eV": -3.7, "upper_mark_eV": -1.7}}, "shares_within_0.3_eV_of_the_valence_band_top_percent": {"In 5s": 52, "Cl 3p": 45, "the rest": 3}, "shares_within_0.3_eV_of_the_conduction_band_bottom_percent": {"In 5p": 68, "Cl 3p": 3, "the rest": 29}, "shares_of_the_highest_filled_state_percent": {"In 5s": 52, "Cl 3p": 46, "the rest": 2}, "shares_of_the_lowest_empty_state_percent": {"In 5p": 65, "Cl 3p": 1, "the rest": 34}}, "ground_state": {"method": "r²SCAN+rVV10", "program": "our DFT code", "energy_above_hull_meV_per_atom": 125, "magnetic_order": "none"}, "notes_on_the_results": {"notes": ["Part of In 5p lies far down, among the s bands, which pull its lower mark down to −14.9 eV, and can pull its centre too, which comes out at −4.81 eV, so neither is given as a value.", "The highest energy at which Cs 5p holds most of the states is −7.55 eV, and the next band begins 3.10 eV above that. The highest energy at which K 3p holds most of the states is −13.10 eV, and the next band begins 5.15 eV above that."]}, "run_times": {"this_property": ["Our DFT code, r²SCAN+rVV10 single point with density of states (8 atoms, 96 k-points, 768-point k-mesh for the density of states): 35 s on 16 vCPUs (Intel Xeon)."]}}